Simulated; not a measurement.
{"formula": "Ti3VN4", "space_group": "Cmmm", "property": "surface energy and work function", "of": {"face": "(1 1 0)", "termination": "half a plane of Ti, with 2 N at 1.21 Å beneath it as cut"}, "method": {"name": "r²SCAN on a slab", "program": "dft", "known_error": "In our r²SCAN tests on four faces of Fe and Ni, work functions were 0.25 to 1.0 eV too low, and Fe's mean surface energy matched measurement; other magnets' are untested."}, "notes": ["The slab was started in the crystal's magnetic order, and no other was tried at the face.", "The surface stress is rough: in our test on one face of a metal, it went from 0.8 to 1.9 N/m with the mesh and the thickness.", "The moments are sizes, for each element's outermost atoms, however deep those lie. Each is within a sphere whose radius is about 0.4 of its atom's shortest bond, so a change in that bond at the face changes the value by that alone.", "The cut leaves half of one plane on each side, and a face that ends in a whole plane can have very different values.", "The slab is bare and stoichiometric. A learned potential (PET-OMat) chose its cut and starting positions, from which r²SCAN relaxed it, with its middle held. A reconstruction may have been missed, and no other thickness was tried.", "The remaining notes are on the crystal's structure and ground state.", "r²SCAN can give a metal moments that are too large, or that the real one lacks, and can choose the wrong order."], "values": {"surface_energy_J_per_m2": 3.12, "work_function_eV": 3.8, "tensile_surface_stress_averaged_over_directions_N_per_m": 0.3, "outer_atoms_move_out_from_slab_middle_A": {"Ti": -0.3}, "moment_within_spheres_of_topmost_atoms_μB": {"V": 1.22}, "their_moment_within_spheres_in_the_crystal_μB": {"V": 1.44}}, "structure": {"cell": {"a": 5.97, "b": 8.435, "c": 2.982}, "sites": [["Ti", "2a", 0, 0, 0], ["Ti", "4f", 0.25, 0.25, 0.5], ["V", "2b", 0.5, 0, 0], ["N", "4h", 0.2469, 0, 0.5], ["N", "4i", 0, 0.2493, 0]], "relaxed_in": "r²SCAN", "starting_structure": "a calculated one from the Alexandria database", "slab": {"atoms": 48, "thickness_A": 14.6, "surface_cell": {"a": 5.97, "b": 5.97, "gamma": 120.0}}}, "ground_state": {"method": "r²SCAN", "program": "dft", "energy_above_hull_meV_per_atom": 10, "magnetic_order": "antiferromagnetic"}, "notes_on_the_results": {"notes": ["The cut breaks 45.4 Ti–Ti (2.98 Å), 38.9 Ti–N (2.10 to 2.11 Å) and 19.5 Ti–V (2.98 Å) bonds per nm², for the two new faces together.", "Another cut of this face gives 2.95 J/m²."]}, "run_times": {"this_property": ["The learned potential PET-OMat, first guess at the structure, which DFT may not use (16 atoms): 8 s on 4 vCPUs (Intel Xeon).", "The learned potential PET-OMat, screening and relaxations of candidate slabs, 3 runs (at most 96 atoms): from 35 s (1 face) to 79 s (13 faces) on 16 vCPUs, summing to 2.7 min.", "r²SCAN relaxation in a fixed cell, 4 runs (48 atoms, 49 k-points, spin-polarised, cell with vacuum): from 91 s to 4.7 min (both of those: 6 steps) on 16 vCPUs (AMD EPYC), summing to 11 min.", "r²SCAN single point, 7 runs (spin-polarised): from 50 s (16 atoms, 1,600 k-points) to 5.0 min (48 atoms, 100 k-points, cell with vacuum) on 16 vCPUs (AMD EPYC), summing to 17 min.", "Together these used 8.2 vCPU-hours.", "These runs were for 4 cuts of its faces together."]}}